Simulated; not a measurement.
{"formula": "UNi2Sn", "space_group": "Fm-3m", "property": "altermagnetism and spin splitting", "method": {"name": "r²SCAN", "program": "dft", "known_error": "Its classing of a given order agreed with a second analysis for all 137 antiferromagnets in our tests, so it is as sure as the calculated order and structure."}, "notes": ["The values leave out spin–orbit coupling.", "The remaining notes are on the crystal's structure and ground state.", "A partly filled 5f shell has several states in r²SCAN, and a calculation can end in one that is up to 0.1 eV per atom above the lowest, with another gap and another ranking of the magnetic orders. In our tests, r²SCAN's volumes for metals with moments on uranium ran from 4% too small to 7% too large.", "The moments on uranium are the spins alone, without the orbital moment, which opposes the spin and is usually as large or larger. The real moments on uranium, and their order, may be quite different, and in many such metals they vanish.", "DFT can miss strong correlation in the 5f bands of uranium, so the real states at the Fermi level may be quite different.", "r²SCAN can give a metal moments that are too large, or that the real one lacks, and can choose the wrong order."], "caution": "The crystal's structure or ground state is in some doubt; see the notes after the results.", "values": {"is_altermagnet": false, "largest_spin_moment_within_a_sphere_μB": 1.92}, "structure": {"cell": {"a": 6.486}, "sites": [["U", "4a", 0, 0, 0], ["Ni", "8c", 0.25, 0.25, 0.25], ["Sn", "4b", 0.5, 0.5, 0.5]], "relaxed_in": "r²SCAN", "starting_structure": "a measured one from the Crystallography Open Database"}, "ground_state": {"method": "r²SCAN", "program": "dft", "energy_above_hull_meV_per_atom": 49, "magnetic_order": "antiferromagnetic"}, "notes_on_the_results": {"notes": ["In the calculated order, spins are opposed in 2/3 of the U–U pairs at 4.59 Å and in none at 6.49 Å. The real crystal's pattern can be another.", "It isn't an altermagnet, since a translation takes one spin's atoms to the other's, which makes the two spins' bands the same at every k-point. None of the orders that were searched is one.", "The remaining notes are on the crystal's structure and ground state.", "In its magnetic order, a distortion strains the crystal by up to 1.4%, which is averaged out in the structure that is given."]}}